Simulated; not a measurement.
{"formula": "La2O2S", "space_group": "P-3m1", "property": "the gap's shift by zero-point motion and by warming, and its slope", "method": {"name": "the gap with temperature, starting from the crystal as relaxed in r²SCAN", "program": "VASP 6.6.1; our DFT code; the learned potential PET-MAD; the learned potential PET-OMat", "settings": {"functional": "r2SCAN"}, "run_in": "r²SCAN", "in_general": "Second-order perturbation theory (Allen, Heine and Cardona, non-adiabatic) shifts the ground state's band edges by PBEsol's or r²SCAN's harmonic phonons, corrected for long polar waves. Thermal expansion comes from a learned potential, which relaxes the crystal itself, and its effect from the ground state's method. Anharmonicity, spin–orbit coupling and excitons are omitted. PBE's zero-point shifts mostly lie within 25% of measured ones (Miglio and others, 2020), and slopes are usually too gentle. A run that names no functional takes r²SCAN where the tool allows that for the crystal, and otherwise PBEsol. In our tests on 15 crystals, r²SCAN's zero-point shifts were 40% over measured ones at the median. PBEsol's shifts are ABINIT's or Quantum ESPRESSO 7.5's, with our own pseudopotentials. r²SCAN's are VASP's, from displaced supercells. Our scripts join the sums and work out α, the expansion, supercells' force constants and, outside ABINIT, the longest waves."}, "values": {"zero-point_shift_of_the_gap_with_r²SCAN's_phonons_in_meV": null, "shift_of_the_gap_at_300_K_from_the_static_crystal's_with_r²SCAN's_phonons_in_meV": null, "change_of_the_gap_with_temperature_near_300_K_with_r²SCAN's_phonons_in_meV/K": null, "change_of_the_gap_with_temperature_near_300_K_at_a_fixed_lattice_with_r²SCAN's_phonons_in_meV/K": null, "zero-point_shift_of_the_gap_at_a_fixed_lattice_with_r²SCAN's_phonons_in_meV": null, "shift_of_the_gap_at_300_K_at_a_fixed_lattice_with_r²SCAN's_phonons_in_meV": null, "band_gap_at_300_K_with_r²SCAN's_phonons_in_eV": null, "Fröhlich_coupling_α_of_the_more_strongly_coupled_carrier_with_r²SCAN's_phonons": null}, "structure": {"cell": {"a": 4.059, "c": 6.963}, "sites": [["La", "2d", "1/3", "2/3", 0.2807], ["O", "2d", "1/3", "2/3", 0.6277], ["S", "1a", 0, 0, 0]], "relaxed_in": "r²SCAN", "starting_structure": "a measured one from the Crystallography Open Database"}, "notes_on_the_results": {"notes": ["The gap with temperature, by the non-adiabatic theory of Allen, Heine and Cardona in VASP, with r²SCAN's electrons and harmonic phonons in the ground state's own cell: no result. Its electrons didn't reach self-consistency in r²SCAN."]}, "run_times": {"this_calculation": ["Our DFT code, r²SCAN single point, 8 runs (5 atoms): from 4 s (144 k-points) to 7 s (450 k-points) on 4 vCPUs, summing to 46 s.", "Our DFT code, r²SCAN DFPT permittivity and Born charges with their ground state (5 atoms, 144 k-points, further k-points of its own for the field's response): 10 s on 4 vCPUs (AMD EPYC).", "The learned potential PET-MAD, relaxation, and quasi-harmonic phonons in supercells (5-atom unit cell): 39 s on 4 vCPUs (AMD EPYC).", "Our DFT code, r²SCAN single point with band energies, 7 runs (5 atoms, 144 k-points): from 4 s (bands at 48 k-points) to 6 s (bands at 47 k-points) on 4 vCPUs, summing to 34 s.", "The learned potential PET-OMat, relaxation, and quasi-harmonic phonons in supercells (5-atom unit cell): 25 s on 4 vCPUs (AMD EPYC)."]}}